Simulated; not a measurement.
{"formula": "Ba4CaZn5", "space_group": "P4/mmm", "property": "plasma frequency and Fermi velocity", "method": {"name": "r²SCAN", "program": "The DFT code and BoltzTraP2 26.3.1", "known_error": "In our tests on 28 metals, its plasma frequencies missed the measured ones by 13% in the median and were mostly too high, most of all in the magnets Fe and FeSn, at 1.7 and 2.6 times the measured."}, "notes": ["BoltzTraP2 interpolated the bands from 180 irreducible k-points. The sums over the Fermi surface are at 300 K, without spin–orbit coupling. The plasma frequency is Drude's, unscreened. All electrons are taken to have one mean free path λ, which isn't calculated. Correlations that make electrons heavier are left out."], "structure": {"cell": {"a": 4.013, "c": 19.788}, "sites": [["Ba", "2g", 0, 0, 0.1871], ["Ba", "2g", 0, 0, 0.3958], ["Ca", "1a", 0, 0, 0], ["Zn", "1d", 0.5, 0.5, 0.5], ["Zn", "2h", 0.5, 0.5, 0.0717], ["Zn", "2h", 0.5, 0.5, 0.2916]], "relaxed_in": "r²SCAN", "starting_structure": "a calculated one from the Alexandria database"}, "values": {"plasma_frequency_eV": 3.98, "rms_fermi_velocity_1e5_m_per_s": 5.16, "resistivity_times_mean_free_path_1e-16_ohm_m2": 17.2, "lowest_plasma_frequency_eV": 3.08, "highest_plasma_frequency_eV": 4.36, "resistivity_times_mean_free_path_along_best_axis_1e-16_ohm_m2": 13.9, "resistivity_times_mean_free_path_along_worst_axis_1e-16_ohm_m2": 32.5}, "ground_state": {"method": "r²SCAN", "program": "dft", "energy_above_hull_meV_per_atom": 52, "magnetic_order": "none"}, "notes_on_the_results": {"notes": ["The plasma frequency is 4.36 eV in the ab plane and 3.08 along c, with a root mean square of 3.98. On their own k-mesh, these sums have 0.72 states per eV and atom at the Fermi level.", "The resistivity times λ is 13.9 × 10⁻¹⁶ Ω m² in the ab plane and 32.5 along c, with a harmonic mean of 17.2."]}, "run_times": {"this_property": ["r²SCAN single point with band energies (10 atoms, 144 k-points, bands at 40 k-points): 32 s on 4 vCPUs (Intel Xeon).", "r²SCAN single point with band energies, 4 runs (10 atoms, 144 k-points): from 11 s (bands at 84 k-points) to 21 s (bands at 320 k-points) on 16 vCPUs (AMD EPYC), summing to 64 s.", "BoltzTraP2, band interpolation and Boltzmann transport, 3 runs (10 atoms, 12 bands): from 6 s (40 irreducible k-points) to 6 s (180 irreducible k-points) on 4 vCPUs (AMD EPYC), summing to 18 s.", "Together these used 20 vCPU-minutes."]}}